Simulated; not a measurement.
{"formula": "Ti4As3", "space_group": "I-43d", "property": "orbital make-up of the electronic states", "method": {"name": "r²SCAN, with Löwdin's projections of the states", "program": "our DFT code", "known_error": "In our tests on 61 crystals, our DFT code and VASP agreed within 0.05 eV on a centre and 1 point on a share nine times in ten, but another choice of orbitals often changes a share by 10 to 60% of itself, and typically moves a centre by 0.1 eV, or by 0.3 for an early metal's d and 0.7 for a metal's p."}, "notes": ["Our DFT code projects the states on free atoms' orbitals, made orthogonal by Löwdin's method, and our own script averages over energy, so counts and shares are approximate.", "A shell's centre is the mean energy of the middle 80% of its filled states, over all its element's atoms, and its marks are the means around their 10% and 90% points. Its count includes its share of the bonds, so a formally empty shell has one too.", "Energies are from the Fermi level, and states are counted down to −17 eV. A shell may have gaps between its marks, so its centre is a mean and needn't be a level. Weight in a distant band can pull a mark far out, and the centre too.", "Densities of states are of both spins, and are converged to about 5%, except beside narrow peaks and in dips. Those at the Fermi level are averaged over about 0.1 eV, so beside a steep edge they take in its tail.", "The rest of the states lies in shells that aren't named, such as most elements' outer s, or in no orbital, as between the atoms. Most metals' empty p shells aren't projected on, so their neighbours' counts and shares take in part of that weight."], "structure": {"cell": {"a": 7.662}, "sites": [["Ti", "16c", 0.0751, 0.0751, 0.0751], ["As", "12a", 0.375, 0, 0.25]], "relaxed_in": "r²SCAN", "starting_structure": "a calculated one from the Materials Project"}, "values": {"filled_shells": {"Ti 3d": {"electrons_per_atom": 3.0, "centre_eV": -2.2, "lower_mark_eV": -6.2, "upper_mark_eV": -0.4}, "As 4s": {"electrons_per_atom": 1.5, "centre_eV": -12.14, "lower_mark_eV": -13.0, "upper_mark_eV": -10.4}, "As 4p": {"electrons_per_atom": 3.9, "centre_eV": -4.26, "lower_mark_eV": -6.1, "upper_mark_eV": -2.6}}, "states_at_the_fermi_level_per_eV_per_atom": 0.84, "mean_states_per_eV_per_atom_in_ranges_from_the_fermi_level": {"−1.5 to 0 eV": 0.67, "−0.3 to 0 eV": 0.46, "0 to 0.3 eV": 1.12, "0 to 1.5 eV": 0.89}, "shares_at_the_fermi_level_percent": {"Ti 3d": 88, "As 4p": 7, "As 4s": 1, "the rest": 5}, "states_at_the_fermi_level_per_eV_per_atom_of_its_element": {"Ti 3d": 1.28, "As 4s": 0.011, "As 4p": 0.13}}, "ground_state": {"method": "r²SCAN", "program": "our DFT code", "energy_above_hull_meV_per_atom": 39, "magnetic_order": "none"}, "notes_on_the_results": {"notes": ["Within 1.5 eV of the Fermi level the density of states, per eV and atom and averaged over about 0.1 eV, is highest (1.32) at the upper end of that range. Within 1.5 eV of the Fermi level it is lowest (0.021) at the lower end of that range."]}, "run_times": {"this_property": ["Our DFT code, r²SCAN single point with density of states (14 atoms, 7×7×7 k-mesh, 12×12×12 k-mesh for the density of states): 18 s on 16 vCPUs (AMD EPYC)."]}}